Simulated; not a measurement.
{"formula": "GdCoIn5", "space_group": "P4/mmm", "property": "magnetic moments under pressure", "method": {"name": "r²SCAN, from cells of slightly less and more volume with the shape and atoms relaxed, at 0 K", "program": "dft", "known_error": "In our tests of r²SCAN on three strongly magnetic metals, the net moment's fall with pressure was within 12% of the measured one in two of them, but three times too small in YFe₂, and in 29 crystals whose d ln m/d ln V was 1 or more, another meta-GGA found no magnetic order in half, and typically differed by a factor of two in the rest."}, "notes": ["The remaining notes are on the crystal's structure and ground state.", "r²SCAN puts the magnetic metals Cr, Fe and Co too low in energy beside many of their compounds, so one that has been made can seem unstable, most of all where that element is among its competing phases.", "r²SCAN can choose the wrong magnetic order in a metal."], "structure": {"cell": {"a": 4.556, "c": 7.48}, "sites": [["Gd", "1a", 0, 0, 0], ["Co", "1b", 0, 0, 0.5], ["In", "1c", 0.5, 0.5, 0], ["In", "4i", 0, 0.5, 0.3084]], "relaxed_in": "r²SCAN", "starting_structure": "a calculated one from the Open Quantum Materials Database"}, "values": {"log_moment_slope_with_log_volume": 0.98, "hydrostatic_bulk_modulus_GPa": 72.4}, "ground_state": {"method": "r²SCAN", "program": "dft", "energy_above_hull_meV_per_atom": 2, "magnetic_order": "antiferromagnetic"}, "notes_on_the_results": {"notes": ["With 2% less and more volume (steps of 0.02 in ln V), and the shape and atoms relaxed, in the same magnetic order, the pressure changes by +1.53 and −1.36 GPa, which is a bulk modulus of 72.4 GPa. Each 1% of volume changes a by 0.34% and c by 0.32%.", "The integral of the spin density's size, which is 1.14 μB per atom, changes by −1.63% when squeezed and by +2.28% when stretched, so d ln m/d ln V is 0.98."]}, "run_times": {"this_property": ["r²SCAN relaxation in a fixed cell, 6 runs (14 atoms, 280 k-points, spin-polarised): from 35 s (2 steps) to 59 s (3 steps) on 16 vCPUs (AMD EPYC), summing to 4.3 min."]}}